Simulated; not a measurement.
{"formula": "Cr4InAlC2", "space_group": "P-6m2", "property": "magnetic ground state among collinear orders", "method": {"name": "r²SCAN", "program": "dft", "known_error": "On metals of V to Ni other than oxides and halides in our tests, it told rightly whether a magnet has a net moment or is an antiferromagnet in 82 of 96, made strong magnets' net moments 14% too large on average, and gave moments to 13 of 22 that have no magnetic order. Its competing phases and elements may have used any of our builds. Put on one zero, their energies agreed within 0.13 meV per atom in nine of ten, but about one magnetic run in fifty ended in another state."}, "notes": ["The moments are spins alone, and a site's is that within a sphere whose radius is about 0.4 of its atom's shortest bond.", "A label such as Cr1 counts that element's sites, in the structure's order.", "The polarisation is averaged over about 0.1 eV.", "Moments that are too large can reverse the polarisation's sign, as they do in iron.", "r²SCAN puts the magnetic metals Cr, Fe and Co too low in energy beside many of their compounds, so one that has been made can seem unstable, most of all where that element is among its competing phases.", "In our tests r²SCAN made most magnetic metals' net moments too large, a few by over half. A weak moment can be several times too large, and even a large one may not be real."], "caution": "Some of these results are doubtful; see the notes after them.", "values": {"magnetic_order": "ferrimagnetic", "kind_of_order_is_decided_in_this_method": true, "net_moment_μB_per_formula_unit": 0.49, "magnetisation_T": 0.056, "site_moments_μB": {"Cr1": -1.79, "Cr2": 1.99, "In": -0.09, "Al": 0.1}, "spin_polarisation_at_fermi_level_percent": 30, "list_of_orders": [{"order": "the ground state's order (spins opposed in all of the Cr1–Cr2 pairs at 2.66 Å, none of the Cr1–Cr1 pairs at 4.16 Å and none of the Cr2–Cr2 pairs at 4.67 Å)", "energy_meV_per_magnetic_atom": -54}, {"order": "spins opposed in all of the Cr1–Cr2 pairs at 2.66 Å, none of the Cr1–Cr1 pairs at 4.16 Å and all of the Cr2–Cr2 pairs at 4.67 Å", "energy_meV_per_magnetic_atom": -35}, {"order": "spins opposed in 2/3 of the Cr1–Cr2 pairs at 2.66 Å, none of the Cr1–Cr1 pairs at 4.16 Å and none of the Cr2–Cr2 pairs at 4.67 Å (1.4 μB on Cr)", "energy_meV_per_magnetic_atom": -12.1}, {"order": "parallel spins (0.6 to 1.9 μB on Cr)", "energy_meV_per_magnetic_atom": 0}]}, "structure": {"cell": {"a": 3.004, "c": 12.96}, "sites": [["Cr", "2g", 0, 0, 0.3365], ["Cr", "2h", "1/3", "2/3", 0.1793], ["In", "1a", 0, 0, 0], ["Al", "1d", "1/3", "2/3", 0.5], ["C", "2i", "2/3", "1/3", 0.2571]], "relaxed_in": "r²SCAN", "starting_structure": "a calculated one from the Open Quantum Materials Database"}, "ground_state": {"method": "r²SCAN", "program": "dft", "energy_above_hull_meV_per_atom": 30}, "notes_on_the_results": {"notes": ["By their coarse meshes of k-points, the list's energies can be several meV off.", "Spins are opposed in all of the Cr1–Cr2 pairs at 2.68 Å and in none of the Cr1–Cr1 pairs at 3.00 Å.", "This is the lowest state found from 24 collinear starts. The list's distances and energies, per Cr, are from rougher runs with fewer k-points, on the structure relaxed from parallel spins. With the two compared states relaxed and with the full k-points, this state lies 70 meV per Cr below parallel spins. The list leaves out further states, from −9.2 up."]}}